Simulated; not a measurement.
{"case": "Se in place of N at the interface of Pd(001) on GaN(0001)", "method": "The results below are calculated by density functional theory, and not measured. Each follows the name of its functional. The learned potential PET-MAD relaxed 100 starting structures. From its lowest, undistorted sites and displacements of the best, r²SCAN in our DFT code (PAW, 500 eV, Gaussian smearing of 0.1 eV) relaxed 20 to 0.02 eV/Å on a shifted 4×2 k-mesh, and gave the listed sites' values on 7×4. The slab has a dipole correction. Its two ends are held, at the distance that PET-MAD's relaxation or else the clean cell gave, unless r²SCAN's stress across it was over 0.3 GPa and so reset that. HSE06, also in our DFT code, ran on the whole cell at r²SCAN's structures. Its value is its difference from r²SCAN on 2×2, added to r²SCAN's. Taking that on 2×2 with another shift instead moves the energies and shifts that are given by up to 0.06 eV. For 4 of HSE06's sites our DFT code warned that a state with a gap or unpaired electrons might lie lower, which wasn't pursued. Band edges are the bulk crystal's in the same functional, placed in the cell by the potential at its atoms. For the lower density, only each region's lowest site, and any undistorted rival of a distorted one, were relaxed again by r²SCAN in a wider cell, with spin where they had it and values on 3×3. The meshes leave a change of under about 0.03 eV between the densities unresolved. A site has spin only where a moment is given. Nothing has spin–orbit coupling.", "check_against_measurements": "Too few measurements were found to check this method on compounds: r²SCAN missed 5 measured shifts of the barrier, all but one by hydrogen at an unknown density, by 0.06 eV (root mean square), against 0.14 eV for guessing no change. At contacts on Si and Ge the same method failed its checks of both segregation energies and shifts. No measurement tested a segregation or partition energy at a contact on a compound, which site is lowest, the barriers themselves, or any value in HSE06 or at the lower density.", "numerical_checks": "In 24 cases at contacts, r²SCAN single points in VASP came within 0.08 eV of our DFT code's for one segregation energy each and any shift, and a finer k-mesh moved those by up to 0.04 eV. A longer search found no lower site for that energy but for a form of Se in Si that only a dense sheet can take. A slab thinner by a fifth moved four dopants' energies at one contact by up to 0.07 eV from the semiconductor's interior and 0.13 eV from the metal's.", "limits": "This is one ordered interface at 0 K, with one dopant atom in each cell. It has no steps, dislocations, vacancies, clusters or second phases, which can dominate a real sample, and nothing tests whether so much of the dopant would dissolve.", "interface": "Calculated figures here are r²SCAN's, unless another method is named. Pd (fcc, space group Fm-3m, with a = 3.91 Å before straining) is laid with its (001) face on GaN(0001), and its [1 1 0] direction along the semiconductor's [−2 1 1 0]. The semiconductor has r²SCAN's own lattice, and the contact is strained to fit it, by +2.5% along that direction and −0.3% across it, with a shear strain of 3.2%. This orientation was picked because it fits a small cell, and needn't be the one in which a real film grows. The GaN ends in a plane of 8 Ga. The next plane has 9 Pd, and the one over it 9 Pd. The bonds from the semiconductor to the contact, up to 1.2 times the sum of the covalent radii, are 21 Ga–Pd of 2.52 to 3.09 Å. The slab has 24 Å of the semiconductor under 15 Å of the contact. The contact's far face is held on the strained crystal's sites, and is bare. The clean slab is calculated without spin, though r²SCAN would give the contact moments of up to 0.4 μB an atom, which the real metal lacks. Hydrogen closes 6 of the 8 bonds of the semiconductor's far face, and lone pairs fill the rest. A thick or doped crystal would screen the semiconductor's polarisation, but this slab doesn't, so an electron's energy falls by 0.035 eV for each Å of depth. The learned potential PET-MAD searched over where the contact begins and how the two lie, with single atoms of Pd added or removed, and r²SCAN relaxed 3 of its lowest structures. The lowest of those was taken. Short anneals with that potential then found no lower arrangement of the same atoms. The search may have missed a lower structure, and kept only abrupt ones, so any mixing or further reaction of the two crystals is left out. The structure wasn't compared with a measured one.", "definitions": "The segregation energy is that of the cell with Se on the lowest site found at the interface, less that with it on the lowest found in one side's interior, both in place of N. It is negative where the dopant prefers the interface, which reaches from about 4.6 Å under the boundary to 4.0 Å over it. The boundary is the height at which GaN, below, meets Pd. The energies in sites count from that lowest site at the interface. Every cell is neutral and has one dopant, so in an interior too the dopants form a sheet. Its carriers can pass to the other side, 1 to 2 nm away, so that reference isn't a bulk crystal's at a set Fermi level. The shift is the doped cell's barrier for electrons less the clean cell's, from the electrostatic potential at the deep atoms of each side, so that it includes any band bending in the first 1 to 2 nm. The barrier for holes changes by as much the other way. A barrier lies between the Fermi level and a band edge of bulk GaN, and is negative where the Fermi level is in that band. It wasn't tried in place of Ga or Pd or as an interstitial, where it may lie lower.", "warnings": ["HSE06 had a coarse k-mesh here, on which other contacts' shifts were up to about 0.1 eV off.", "Inside GaN the dopant trades some charge with Pd, which lowers that reference by an amount that depends on its depth and density.", "Some of these results are doubtful; see the notes after them."], "dopant_density_in_1e14_per_cm2": 1.42, "segregation_energy_eV": {"from the interior of GaN": {"r2SCAN": -2.4, "HSE06": -2.59}}, "electron_barrier_shift_eV": {"r2SCAN": -0.18, "HSE06": -0.21}, "lowest_site_at_the_interface": {"relaxed_in": "r2SCAN", "place": "the second atomic layer of GaN", "sort": "in place of N", "height_over_the_boundary_A": -1.6, "neighbours": "4 Ga at 2.33 to 2.42 Å and 1 Pd at 2.77 Å", "replaces_atom": 153}, "barriers_eV": {"r2SCAN": {"clean": {"for electrons": 1.34, "for holes": 1.01}, "doped": {"for electrons": 1.16, "for holes": 1.19}}, "HSE06": {"clean": {"for electrons": 1.81, "for holes": 1.38}, "doped": {"for electrons": 1.6, "for holes": 1.59}}}, "at_a_lower_density_in_r2SCAN": {"dopant_density_in_1e14_per_cm2": 0.71, "segregation_energy_eV": {"from the interior of GaN": -2.15}, "electron_barrier_shift_eV": -0.08, "neighbours_at_the_interface": "4 Ga at 2.36 to 2.45 Å and 1 Pd at 2.68 Å"}, "sites": [{"relaxed_in": "r2SCAN", "place": "the interior of GaN", "sort": "in place of N", "height_over_the_boundary_A": -12.2, "neighbours": "4 Ga at 2.30 to 2.33 Å", "replaces_atom": 74, "counts_as_the_interface": false, "energy_eV": {"r2SCAN": 2.4, "HSE06": 2.59}, "raises_the_upper_ends_levels_against_the_lowers_by_eV": {"r2SCAN": 1.19}}, {"relaxed_in": "r2SCAN", "place": "the sixth atomic layer of GaN", "sort": "in place of N", "height_over_the_boundary_A": -7.0, "neighbours": "4 Ga at 2.30 to 2.33 Å", "replaces_atom": 132, "counts_as_the_interface": false, "energy_eV": {"r2SCAN": 1.81}, "raises_the_upper_ends_levels_against_the_lowers_by_eV": {"r2SCAN": 0.91}}, {"relaxed_in": "r2SCAN", "place": "the fourth atomic layer of GaN", "sort": "in place of N", "height_over_the_boundary_A": -4.4, "neighbours": "4 Ga at 2.30 to 2.34 Å", "replaces_atom": 122, "counts_as_the_interface": true, "energy_eV": {"r2SCAN": 1.34, "HSE06": 1.42}, "electron_barrier_shift_eV": {"r2SCAN": -0.65, "HSE06": -0.74}}, {"relaxed_in": "r2SCAN", "place": "the second atomic layer of GaN", "sort": "in place of N", "height_over_the_boundary_A": -1.6, "neighbours": "4 Ga at 2.35 to 2.42 Å and 1 Pd at 2.78 Å", "replaces_atom": 123, "counts_as_the_interface": true, "energy_eV": {"r2SCAN": 0.06}, "electron_barrier_shift_eV": {"r2SCAN": -0.2}}, {"relaxed_in": "r2SCAN", "place": "the second atomic layer of GaN", "sort": "in place of N", "height_over_the_boundary_A": -1.6, "neighbours": "4 Ga at 2.34 to 2.42 Å and 1 Pd at 2.78 Å", "replaces_atom": 159, "counts_as_the_interface": true, "energy_eV": {"r2SCAN": 0.03, "HSE06": 0.05}, "electron_barrier_shift_eV": {"r2SCAN": -0.19, "HSE06": -0.23}}, {"relaxed_in": "r2SCAN", "place": "the second atomic layer of GaN", "sort": "in place of N", "height_over_the_boundary_A": -1.6, "neighbours": "4 Ga at 2.33 to 2.42 Å and 1 Pd at 2.77 Å", "replaces_atom": 153, "counts_as_the_interface": true, "energy_eV": {"r2SCAN": 0.0, "HSE06": 0.0}, "electron_barrier_shift_eV": {"r2SCAN": -0.18, "HSE06": -0.21}}, {"relaxed_in": "r2SCAN", "place": "the second atomic layer of GaN", "sort": "in place of N", "height_over_the_boundary_A": -1.5, "neighbours": "4 Ga at 2.33 to 2.44 Å and 1 Pd at 2.84 Å", "replaces_atom": 141, "largest_move_of_another_atom_A": 0.7, "counts_as_the_interface": true, "energy_eV": {"r2SCAN": 0.08}, "electron_barrier_shift_eV": {"r2SCAN": -0.17}}], "change_in_an_electrons_potential_energy": {"about": "In r²SCAN, with the dopant on that lowest site: the median over the other atoms in slices of 4 Å, against the deep atoms of GaN.", "height_over_the_boundary_A": [-25, -22, -18, -14, -10, -6, -2, 2, 6, 10, 14, 16], "eV": [0.0, 0.0, 0.0, 0.0, 0.0, 0.0, 0.1, 0.18, 0.19, 0.18, 0.18, 0.18]}, "structures": {"about": "Cartesian positions in Å, both relaxed in r²SCAN. The doped one has the lowest site at the interface, and began from PET-MAD's relaxed structure. Atoms count from 1.", "cell": [[-6.3657, 0.0, 0.0], [3.1829, -11.0258, 0.0], [0.0, 0.0, 55.5548]], "boundary_z": 32.58, "held_atoms": [1, 2, 9, 10, 17, 18, 25, 26, 33, 34, 41, 42, 49, 50, 57, 58, 65, 66, 67, 68, 69, 70, 198, 199, 204, 205, 210, 211, 216, 217, 222, 223, 228, 229, 234, 235, 240, 241, 246, 247], "clean": ["Ga -1.651 -8.303 8.101", "N -3.171 -9.187 7.460", "Ga -1.584 -8.268 13.301", "N -1.573 -8.263 10.058", "Ga -3.173 -9.185 10.696", "N -3.174 -9.185 12.648", "N -1.584 -8.268 15.247", "Ga -3.175 -9.187 15.895", "Ga -3.171 -5.426 8.103", "N 1.604 -6.429 7.519", "Ga -3.174 -5.508 13.301", "N -3.172 -5.521 10.059", "Ga 1.606 -6.434 10.714", "N 1.600 -6.429 12.657", "N -3.175 -5.511 15.247", "Ga 1.600 -6.430 15.895", "Ga -4.698 -2.791 8.101", "N 0.012 -3.673 7.520", "Ga -4.763 -2.756 13.301", "N -4.770 -2.750 10.058", "Ga 0.010 -3.662 10.713", "N 0.009 -3.674 12.657", "N -4.766 -2.755 15.247", "Ga 0.008 -3.673 15.895", "Ga 1.675 -8.303 8.100", "N 0.012 -9.180 7.522", "Ga 1.602 -8.268 13.301", "N 1.594 -8.263 10.057", "Ga 0.010 -9.176 10.714", "N 0.009 -9.187 12.657", "N 1.600 -8.268 15.247", "Ga 0.008 -9.186 15.895", "Ga 0.012 -5.518 8.144", "N -1.581 -6.430 7.519", "Ga 0.009 -5.511 13.305", "N 0.010 -5.507 10.061", "Ga -1.585 -6.434 10.714", "N -1.581 -6.429 12.657", "N 0.008 -5.511 15.249", "Ga -1.584 -6.430 15.895", "Ga -1.644 -2.791 8.101", "N -3.171 -3.669 7.463", "Ga -1.584 -2.756 13.301", "N -1.575 -2.750 10.059", "Ga -3.173 -3.673 10.697", "N -3.174 -3.673 12.649", "N -1.584 -2.755 15.247", "Ga -3.175 -3.674 15.895", "Ga 0.012 -11.021 8.145", "N -4.764 -0.917 7.519", "Ga 0.009 -11.024 13.304", "N 0.010 -11.023 10.062", "Ga -4.772 -0.921 10.714", "N -4.764 -0.916 12.657", "N 0.008 -11.024 15.249", "Ga -4.767 -0.917 15.895", "Ga -3.171 -10.947 8.100", "N -1.578 -0.917 7.519", "Ga -3.174 -11.021 13.301", "N -6.355 -0.004 10.058", "Ga -1.573 -0.921 10.714", "N -1.583 -0.916 12.657", "N -3.175 -11.024 15.247", "Ga -1.583 -0.917 15.895", "H 1.619 -6.418 6.500", "H 0.011 -3.691 6.502", "H 0.011 -9.200 6.503", "H -1.595 -6.419 6.500", "H -4.747 -0.907 6.501", "H -1.595 -0.907 6.501", "Ga -1.585 -8.269 18.488", "N -3.176 -9.187 17.840", "Ga -1.587 -8.270 23.672", "N -1.586 -8.269 20.433", "Ga -3.178 -9.188 21.081", "N -3.179 -9.189 23.026", "Ga -3.176 -5.512 18.488", "N 1.598 -6.431 17.840", "Ga -3.178 -5.513 23.673", "N -3.178 -5.513 20.433", "Ga 1.597 -6.432 21.081", "N 1.596 -6.432 23.026", "Ga -4.768 -2.756 18.488", "N 0.007 -3.674 17.840", "Ga -4.770 -2.757 23.674", "N -4.769 -2.756 20.433", "Ga 0.006 -3.675 21.081", "N 0.004 -3.676 23.026", "Ga 1.598 -8.268 18.488", "N 0.007 -9.187 17.840", "Ga 1.595 -8.270 23.674", "N 1.597 -8.269 20.433", "Ga 0.006 -9.188 21.080", "N 0.005 -9.188 23.025", "Ga 0.007 -5.512 18.487", "N -1.585 -6.431 17.840", "Ga 0.004 -5.513 23.673", "N 0.006 -5.513 20.433", "Ga -1.586 -6.431 21.080", "N -1.587 -6.432 23.025", "Ga -1.585 -2.756 18.488", "N -3.176 -3.674 17.841", "Ga -1.588 -2.757 23.672", "N -1.586 -2.756 20.433", "Ga -3.178 -3.675 21.080", "N -3.179 -3.676 23.026", "Ga 0.007 -11.025 18.487", "N -4.768 -0.918 17.840", "Ga 0.004 -11.026 23.672", "N 0.005 -11.026 20.433", "Ga -4.769 -0.919 21.080", "N -4.770 -0.919 23.026", "Ga -3.176 -11.025 18.488", "N -1.585 -0.918 17.840", "Ga -3.179 -11.026 23.675", "N -3.177 -11.025 20.433", "Ga -1.586 -0.919 21.080", "N -1.587 -0.919 23.026", "Ga -1.583 -8.270 28.875", "N -1.588 -8.270 25.616", "Ga -3.177 -9.188 26.267", "N -3.176 -9.187 28.213", "N -1.572 -8.263 30.833", "Ga -3.195 -9.195 31.464", "Ga -3.177 -5.516 28.865", "N -3.179 -5.514 25.618", "Ga 1.595 -6.431 26.265", "N 1.595 -6.431 28.211", "N -3.171 -5.505 30.819", "Ga 1.585 -6.441 31.477", "Ga -4.774 -2.761 28.853", "N -4.771 -2.758 25.620", "Ga 0.001 -3.675 26.265", "N -0.002 -3.675 28.210", "N -4.773 -2.749 30.799", "Ga 0.002 -3.680 31.515", "Ga 1.589 -8.273 28.848", "N 1.594 -8.271 25.621", "Ga 0.001 -9.191 26.266", "N -0.002 -9.193 28.211", "N 1.596 -8.271 30.784", "Ga 0.023 -9.182 31.583", "Ga -0.002 -5.514 28.856", "N 0.002 -5.514 25.619", "Ga -1.589 -6.435 26.267", "N -1.591 -6.437 28.213", "N 0.009 -5.517 30.797", "Ga -1.576 -6.430 31.560", "Ga -1.590 -2.755 28.868", "N -1.590 -2.757 25.617", "Ga -3.179 -3.677 26.268", "N -3.179 -3.679 28.215", "N -1.579 -2.757 30.817", "Ga -3.187 -3.674 31.514", "Ga 0.005 -11.024 28.876", "N 0.003 -11.026 25.616", "Ga -4.769 -0.919 26.267", "N -4.767 -0.919 28.214", "N 0.017 -11.022 30.832", "Ga -4.788 -0.921 31.478", "Ga -6.368 -0.005 28.847", "N -3.180 -11.027 25.621", "Ga -1.591 -0.920 26.265", "N -1.595 -0.921 28.210", "N -3.184 -11.022 30.786", "Ga -1.578 -0.914 31.561", "Pd 1.801 -9.853 33.587", "Pd -2.600 -10.452 35.563", "Pd -3.825 -0.038 37.519", "Pd -2.052 -8.637 33.638", "Pd -0.114 -9.221 35.594", "Pd 1.839 -9.832 37.515", "Pd 0.381 -7.385 33.591", "Pd -4.011 -8.010 35.554", "Pd -2.058 -8.615 37.516", "Pd 0.058 -1.286 33.605", "Pd -4.365 -1.871 35.570", "Pd -2.408 -2.487 37.518", "Pd -3.832 -0.032 33.640", "Pd -1.880 -0.648 35.591", "Pd 0.071 -1.260 37.513", "Pd -4.871 -3.747 33.615", "Pd -2.947 -4.319 35.577", "Pd -0.991 -4.935 37.515", "Pd -2.424 -2.462 33.631", "Pd -0.463 -3.106 35.576", "Pd -4.882 -3.715 37.511", "Pd -3.452 -6.202 33.625", "Pd -1.529 -6.770 35.588", "Pd 0.424 -7.382 37.515", "Pd -1.019 -4.915 33.615", "Pd 0.950 -5.563 35.559", "Pd -3.471 -6.166 37.511", "Pd -1.874 -0.652 39.434", "Pd 0.071 -1.266 41.363", "Pd -4.347 -1.881 43.294", "Pd -2.399 -2.497 45.216", "Pd -0.452 -3.114 47.128", "Pd -4.872 -3.726 49.055", "Pd -2.584 -10.451 39.438", "Pd -3.818 -0.041 41.363", "Pd -1.871 -0.657 43.293", "Pd 0.076 -1.272 45.216", "Pd -4.342 -1.889 47.128", "Pd -2.397 -2.501 49.055", "Pd -0.107 -9.225 39.434", "Pd 1.839 -9.841 41.363", "Pd -2.579 -10.457 43.294", "Pd -3.813 -0.047 45.216", "Pd -1.866 -0.663 47.128", "Pd 0.079 -1.276 49.055", "Pd -0.458 -3.104 39.434", "Pd -4.880 -3.716 41.364", "Pd -2.933 -4.331 43.294", "Pd -0.985 -4.948 45.216", "Pd 0.963 -5.564 47.128", "Pd -3.458 -6.176 49.055", "Pd -4.353 -1.876 39.437", "Pd -2.403 -2.492 41.363", "Pd -0.456 -3.107 43.293", "Pd -4.875 -3.722 45.216", "Pd -2.927 -4.339 47.128", "Pd -0.982 -4.951 49.055", "Pd 0.956 -5.554 39.437", "Pd -3.465 -6.166 41.364", "Pd -1.518 -6.781 43.294", "Pd 0.430 -7.398 45.216", "Pd -3.988 -8.014 47.128", "Pd -2.043 -8.627 49.055", "Pd -2.939 -4.325 39.434", "Pd -0.990 -4.941 41.363", "Pd 0.958 -5.557 43.294", "Pd -3.460 -6.173 45.217", "Pd -1.513 -6.789 47.128", "Pd 0.433 -7.402 49.055", "Pd -3.997 -8.002 39.439", "Pd -2.049 -8.616 41.364", "Pd -0.103 -9.232 43.293", "Pd 1.844 -9.848 45.216", "Pd -2.574 -10.464 47.128", "Pd -3.811 -0.051 49.055", "Pd -1.524 -6.774 39.433", "Pd 0.425 -7.391 41.363", "Pd -3.993 -8.007 43.294", "Pd -2.045 -8.623 45.217", "Pd -0.098 -9.239 47.128", "Pd 1.847 -9.852 49.055"], "doped": ["Ga -1.651 -8.303 7.951", "N -3.171 -9.187 7.311", "Ga -1.581 -8.275 13.155", "N -1.571 -8.266 9.909", "Ga -3.171 -9.189 10.548", "N -3.171 -9.192 12.501", "N -1.580 -8.278 15.101", "Ga -3.171 -9.197 15.750", "Ga -3.171 -5.426 7.953", "N 1.604 -6.429 7.369", "Ga -3.171 -5.515 13.154", "N -3.171 -5.524 9.910", "Ga 1.608 -6.438 10.566", "N 1.602 -6.436 12.510", "N -3.171 -5.521 15.101", "Ga 1.603 -6.440 15.750", "Ga -4.698 -2.791 7.951", "N 0.012 -3.673 7.370", "Ga -4.761 -2.762 13.155", "N -4.768 -2.753 9.909", "Ga 0.012 -3.665 10.565", "N 0.012 -3.681 12.509", "N -4.763 -2.765 15.102", "Ga 0.011 -3.683 15.750", "Ga 1.675 -8.303 7.951", "N 0.012 -9.180 7.372", "Ga 1.605 -8.275 13.155", "N 1.595 -8.266 9.909", "Ga 0.012 -9.179 10.566", "N 0.012 -9.194 12.510", "N 1.603 -8.278 15.101", "Ga 0.011 -9.196 15.749", "Ga 0.012 -5.518 7.994", "N -1.581 -6.430 7.369", "Ga 0.012 -5.518 13.158", "N 0.012 -5.510 9.912", "Ga -1.584 -6.438 10.566", "N -1.579 -6.436 12.510", "N 0.011 -5.521 15.103", "Ga -1.580 -6.441 15.750", "Ga -1.644 -2.791 7.952", "N -3.171 -3.669 7.313", "Ga -1.582 -2.762 13.155", "N -1.574 -2.753 9.910", "Ga -3.171 -3.677 10.549", "N -3.171 -3.680 12.502", "N -1.580 -2.765 15.101", "Ga -3.171 -3.684 15.750", "Ga 0.012 -11.021 7.996", "N -4.764 -0.917 7.369", "Ga 0.012 -11.031 13.158", "N 0.012 -11.027 9.914", "Ga -4.771 -0.925 10.566", "N -4.762 -0.923 12.509", "N 0.011 -11.034 15.103", "Ga -4.763 -0.928 15.750", "Ga -3.171 -10.947 7.950", "N -1.578 -0.917 7.370", "Ga -3.171 -11.028 13.155", "N -6.354 -0.007 9.909", "Ga -1.571 -0.925 10.566", "N -1.580 -0.923 12.509", "N -3.171 -11.034 15.101", "Ga -1.580 -0.928 15.750", "H 1.619 -6.418 6.350", "H 0.011 -3.691 6.352", "H 0.011 -9.200 6.353", "H -1.595 -6.419 6.351", "H -4.747 -0.907 6.351", "H -1.595 -0.907 6.351", "Ga -1.580 -8.282 18.344", "N -3.171 -9.201 17.696", "Ga -1.579 -8.289 23.536", "N -1.580 -8.287 20.289", "Ga -3.171 -9.204 20.940", "N -3.170 -9.208 22.886", "Ga -3.171 -5.525 18.344", "N 1.603 -6.444 17.696", "Ga -3.171 -5.539 23.527", "N -3.171 -5.529 20.290", "Ga 1.603 -6.450 20.937", "N 1.604 -6.456 22.882", "Ga -4.763 -2.769 18.345", "N 0.011 -3.687 17.696", "Ga -4.763 -2.772 23.525", "N -4.763 -2.773 20.291", "Ga 0.011 -3.692 20.939", "N 0.011 -3.696 22.887", "Ga 1.603 -8.282 18.344", "N 0.012 -9.200 17.695", "Ga 1.604 -8.292 23.538", "N 1.603 -8.286 20.289", "Ga 0.012 -9.204 20.939", "N 0.012 -9.207 22.885", "Ga 0.011 -5.525 18.343", "N -1.580 -6.444 17.696", "Ga 0.013 -5.539 23.529", "N 0.012 -5.529 20.290", "Ga -1.579 -6.449 20.936", "N -1.579 -6.453 22.881", "Ga -1.580 -2.768 18.345", "N -3.171 -3.687 17.697", "Ga -1.580 -2.776 23.537", "N -1.580 -2.772 20.292", "Ga -3.171 -3.692 20.939", "N -3.170 -3.696 22.887", "Ga 0.012 -11.038 18.344", "N -4.763 -0.931 17.697", "Ga 0.007 -11.044 23.532", "N 0.013 -11.042 20.290", "Ga -4.763 -0.934 20.935", "N -4.763 -0.937 22.879", "Ga -3.172 -11.038 18.344", "N -1.580 -0.931 17.696", "Ga -3.166 -11.044 23.535", "N -3.172 -11.042 20.291", "Ga -1.580 -0.935 20.942", "N -1.579 -0.938 22.891", "Ga -1.569 -8.286 28.745", "N -1.577 -8.289 25.481", "Ga -3.163 -9.211 26.139", "N -3.156 -9.217 28.080", "N -1.556 -8.239 30.689", "Ga -3.123 -9.177 31.373", "Ga -3.167 -5.551 28.755", "N -3.171 -5.547 25.470", "Ga 1.607 -6.465 26.136", "N 1.611 -6.465 28.078", "N -3.181 -5.610 30.699", "Ga 1.614 -6.598 31.380", "Ga -4.759 -2.795 28.775", "N -4.762 -2.772 25.470", "Ga 0.030 -3.712 26.105", "N 0.031 -3.717 28.058", "N -4.749 -2.810 30.708", "Ga 0.274 -3.938 31.608", "Ga 1.606 -8.313 28.723", "N 1.605 -8.300 25.484", "Ga 0.009 -9.213 26.138", "N 0.008 -9.219 28.079", "N 1.616 -8.372 30.652", "Ga -0.014 -9.151 31.486", "Ga 0.020 -5.554 28.745", "N 0.016 -5.545 25.474", "Ga -1.578 -6.455 26.136", "N -1.576 -6.451 28.080", "N 0.066 -5.623 30.680", "Ga -1.554 -6.450 31.487", "Ga -1.586 -2.781 28.488", "N -1.580 -2.779 25.494", "Ga -3.189 -3.715 26.101", "N -3.193 -3.722 28.051", "Se -1.586 -2.722 30.906", "Ga -3.444 -3.961 31.682", "Ga 0.013 -11.040 28.784", "N 0.002 -11.046 25.477", "Ga -4.759 -0.944 26.156", "N -4.755 -0.956 28.110", "N -0.013 -10.985 30.733", "Ga -4.772 -0.967 31.419", "Ga -6.350 -0.024 28.760", "N -3.159 -11.047 25.481", "Ga -1.581 -0.915 26.107", "N -1.583 -0.915 28.057", "N -3.128 -11.000 30.691", "Ga -1.567 -0.455 31.728", "Pd 1.871 -9.815 33.559", "Pd -2.534 -10.445 35.529", "Pd -3.765 -0.043 37.506", "Pd -2.003 -8.625 33.572", "Pd -0.055 -9.234 35.561", "Pd 1.895 -9.863 37.498", "Pd 0.430 -7.423 33.524", "Pd -3.953 -8.024 35.536", "Pd -2.014 -8.640 37.507", "Pd 0.147 -1.274 33.602", "Pd -4.285 -1.862 35.550", "Pd -2.354 -2.499 37.499", "Pd -3.765 -0.018 33.577", "Pd -1.821 -0.665 35.545", "Pd 0.132 -1.273 37.480", "Pd -4.849 -3.775 33.716", "Pd -2.881 -4.349 35.570", "Pd -0.936 -4.966 37.505", "Pd -2.363 -2.499 33.554", "Pd -0.420 -3.129 35.560", "Pd -4.831 -3.733 37.481", "Pd -3.432 -6.209 33.565", "Pd -1.489 -6.816 35.577", "Pd 0.475 -7.428 37.519", "Pd -0.969 -5.012 33.610", "Pd 0.998 -5.640 35.564", "Pd -3.422 -6.183 37.513", "Pd -1.823 -0.672 39.423", "Pd 0.110 -1.286 41.356", "Pd -4.321 -1.893 43.291", "Pd -2.387 -2.504 45.215", "Pd -0.452 -3.114 47.128", "Pd -4.872 -3.726 49.055", "Pd -2.536 -10.476 39.430", "Pd -3.782 -0.061 41.358", "Pd -1.847 -0.672 43.289", "Pd 0.086 -1.279 45.215", "Pd -4.342 -1.889 47.128", "Pd -2.397 -2.501 49.055", "Pd -0.062 -9.250 39.435", "Pd 1.878 -9.864 41.361", "Pd -2.555 -10.471 43.290", "Pd -3.803 -0.053 45.215", "Pd -1.866 -0.663 47.128", "Pd 0.079 -1.276 49.055", "Pd -0.407 -3.117 39.414", "Pd -4.840 -3.727 41.352", "Pd -2.906 -4.341 43.285", "Pd -0.972 -4.953 45.213", "Pd 0.963 -5.564 47.128", "Pd -3.458 -6.176 49.055", "Pd -4.303 -1.891 39.419", "Pd -2.363 -2.507 41.351", "Pd -0.430 -3.120 43.288", "Pd -4.862 -3.729 45.214", "Pd -2.927 -4.339 47.128", "Pd -0.982 -4.951 49.055", "Pd 1.000 -5.572 39.426", "Pd -3.429 -6.177 41.352", "Pd -1.493 -6.789 43.285", "Pd 0.442 -7.403 45.212", "Pd -3.988 -8.014 47.128", "Pd -2.043 -8.627 49.055", "Pd -2.891 -4.336 39.421", "Pd -0.950 -4.953 41.350", "Pd 0.984 -5.566 43.284", "Pd -3.448 -6.177 45.212", "Pd -1.513 -6.789 47.128", "Pd 0.433 -7.402 49.055", "Pd -3.951 -8.029 39.437", "Pd -2.015 -8.634 41.360", "Pd -0.079 -9.244 43.288", "Pd 1.856 -9.853 45.212", "Pd -2.573 -10.464 47.128", "Pd -3.811 -0.051 49.055", "Pd -1.479 -6.798 39.426", "Pd 0.461 -7.409 41.355", "Pd -3.969 -8.016 43.286", "Pd -2.034 -8.627 45.212", "Pd -0.098 -9.239 47.128", "Pd 1.847 -9.852 49.055"]}, "notes_on_the_results": {"warnings": ["The clean cell has a built-in field, so its band edges are followed to the boundary, and in r²SCAN its barriers change by 0.03 eV for each Å by which that is placed differently.", "In r²SCAN a site about halfway to the interior of GaN differs from the like site there by −0.59 eV, so that reference depends on its depth or its neighbours.", "In r²SCAN the segregation energy from GaN changes by +0.25 eV at the lower density, so the main value isn't a lone dopant's."]}, "run_times": ["r²SCAN relaxation in our DFT code, 23 runs (247 atoms): 735 to 2,537 s each on 16 vCPUs (AMD EPYC).", "search of the dopant's sites with the learned potential PET-MAD (247 atoms): 411 s on 16 vCPUs (Intel Xeon).", "run in our DFT code that needed a larger machine (247 atoms): 1,628 s on 16 vCPUs (AMD EPYC).", "r²SCAN relaxation in our DFT code (247 atoms): 923 s on 32 vCPUs (AMD EPYC).", "r²SCAN single point in our DFT code, 11 runs (247 atoms): 714 to 1,791 s each on 32 vCPUs (AMD EPYC).", "HSE06 single point in our DFT code, 10 runs (247 atoms): 381 to 702 s each on 60 vCPUs (AMD EPYC, Intel Xeon).", "r²SCAN single point in our DFT code, 10 runs (247 atoms): 270 to 447 s each on 16 vCPUs (AMD EPYC).", "HSE06 single point in our DFT code, with no result as it passed its time limit, 3 runs: 36,004 s each on 60 vCPUs (Intel Xeon).", "r²SCAN relaxation in our DFT code, 3 runs (494 atoms): 447 to 1,185 s each on 60 vCPUs (AMD EPYC, Intel Xeon).", "r²SCAN single point in our DFT code, 3 runs (494 atoms): 598 to 1,667 s each on 60 vCPUs (AMD EPYC, Intel Xeon).", "r²SCAN band edges of a bulk crystal in our DFT code, 2 runs (4 atoms): 7 to 9 s each on 16 vCPUs (AMD EPYC).", "HSE06 band edges of a bulk crystal in our DFT code (4 atoms): 11 s on 16 vCPUs (AMD EPYC)."]}